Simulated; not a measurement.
{"formula": "SrSeO4", "space_group": "P2_1/c", "property": "relaxed structure and ground state", "method": {"name": "LDA", "program": "dft", "in_general": "The crystal is relaxed with density functional theory in a plane-wave PAW code, using LDA, the local density approximation, with spin. DFT starts from a learned potential's guess (PET-MAD or PET-OMat) where that lies near the starting structure, and from the starting structure too where the guess goes far. A few collinear magnetic orders are tried wherever a moment survives, and the relaxation keeps the starting symmetry unless such an order lowers it. All this is at 0 K, for perfectly ordered crystals, without zero-point energy, spin–orbit coupling, a Hubbard U or long-range dispersion forces.", "caveats": ["Its PAW files were made for PBE, and in tests two programs' LDA formation energies typically differed by 0.01 eV per atom, and by 0.02 in oxides."]}, "values": {"volume_Å3_per_atom": 13.72, "density_g_per_cm3": 4.65, "formation_energy_eV_per_atom": -1.99, "band_gap_eV": 3.87, "least_direct_gap_eV": 3.91, "magnetic_order": "none"}, "structure": {"cell": {"a": 6.737, "b": 7.211, "c": 8.491, "beta": 127.05}, "sites": [["Sr", "4e", 0.1758, 0.1564, 0.2783], ["Se", "4e", 0.3098, 0.6656, 0.1936], ["O", "4e", 0.1123, 0.6592, 0.6132], ["O", "4e", 0.1897, 0.5018, 0.2472], ["O", "4e", 0.3309, 0.6118, 0.0157], ["O", "4e", 0.4034, 0.2163, 0.1208]], "relaxed_in": "LDA", "starting_structure": "a measured one from the Crystallography Open Database", "before_relaxation": {"space_group": "P2_1/c", "cell": {"a": 6.874, "b": 7.34, "c": 8.656, "beta": 127.08}, "sites": [["Sr", "4e", 0.1779, 0.1577, 0.2792], ["Se", "4e", 0.3078, 0.6651, 0.1936], ["O", "4e", 0.1158, 0.6625, 0.6154], ["O", "4e", 0.1932, 0.5052, 0.2484], ["O", "4e", 0.3257, 0.6094, 0.0192], ["O", "4e", 0.412, 0.2167, 0.1248]]}}, "measured": ["Measured at an unlisted temperature: a = 6.874 Å, b = 7.340 Å, c = 8.656 Å and β = 127.08° (Effenberger and Pertlik, Zeitschrift für Kristallographie, 1986; COD 9014342). The relaxed volume is 5.5% smaller. In the measured cell, the relaxed fractional coordinates put every atom within 0.07 Å of its measured place."], "notes_on_the_results": {"notes": ["Relaxed SrSeO₄: space group P2_1/c, 24 atoms in the primitive cell, 13.72 Å³ per atom, 4.65 g/cm³", "Neighbours: Sr has 9 O at 2.51 to 2.92 Å [1 more O at 3.23 Å]. Se has 4 O (2 at 1.64 and 2 at 1.65 Å) [SeO₄ tetrahedron, angles 103 to 115°]. O1 has 1 Se at 1.65 Å and 3 Sr (1 at 2.57, 1 at 2.65 and 1 at 2.92 Å). O2 has 1 Se at 1.64 Å and 2 Sr at 2.51 and 2.59 Å. O3 has 1 Se at 1.65 Å and 2 Sr at 2.52 and 2.68 Å. O4 has 1 Se at 1.64 Å and 2 Sr at 2.51 and 2.61 Å.", "Formation energy: −1.990 eV per atom, from fcc Sr (space group Fm-3m), trigonal Se (space group P3_121) and O₂ molecules.", "Magnetism: no moments survive from a start with parallel spins.", "Band gap (LDA): 3.87 eV, indirect, from the zone-boundary point k = (0.5, 0, 0) to Γ. The least direct gap is 3.91 eV, at Γ. Here k is in the reciprocal axes of the conventional cell."]}, "run_times": {"this_calculation": ["The learned potential PET-MAD, first guess at the structure, which DFT may not use (24 atoms): 9 s on 4 vCPUs (Intel Xeon).", "LDA single point (24 atoms, 36 k-points, spin-polarised): 18 s on 4 vCPUs (AMD EPYC).", "LDA single point (24 atoms, 126 k-points): 6 s on 16 vCPUs (AMD EPYC).", "LDA relaxation (24 atoms, 36 k-points, 6 steps): 8 s on 16 vCPUs (AMD EPYC).", "LDA single point with band energies (24 atoms, 36 k-points, bands at 89 k-points): 7 s on 16 vCPUs (AMD EPYC).", "LDA single point with band energies (24 atoms, 36 k-points, bands at 21 k-points): 11 s on 4 vCPUs (AMD EPYC).", "Together these used 8.1 vCPU-minutes."]}}